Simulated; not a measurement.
{"material": "amorphous Si₇₆La₂₄ oxynitride with 66% N", "family": "silicate glasses and oxynitrides", "design": {"base": "Si", "second": "La", "second_percent": 24, "third": null, "third_percent": 0, "fourth": null, "fourth_percent": 0, "nitrogen": 66}, "nominal_atomic_percent": {"La": 9.94, "N": 38.65, "O": 19.91, "Si": 31.49}, "method": "One cell of this glass, which learned potentials quenched from the melt and DFT then relaxed. One cell's values scatter about the glass's. Springs kept the hot anions from pairing. So fast a quench leaves more disorder than a real glass has, and the composition may really crystallise or unmix. VASP then calculated the cells in r²SCAN+rVV10 at one k-point, without spin. A cell counts as relaxed if no force is over 0.15 eV/Å. A learned potential proposes how the ions follow a strain or a field, and directions in which it slides are pinned. That can leave one cell's modulus a fifth too high. The moduli are Voigt's averages, an upper bound. Neighbours are counted within 1.32 times the cation's usual distance to its three nearest anions, and their means are over the cations. The mean bond length averages each kind of bond's median. The formation energy is from the elements' crystals and molecules, whose runs had their own cutoff and k-meshes, with no correction. The electrons' responses are plain r²SCAN's. The spectrum is of independent electrons on a finer mesh, with the empty bands raised by HSE06's shift. Tauc's line is fitted where α is 30,000 to 200,000 per cm, and no gap is given where it ends well below the cells' lowest transitions. The index is at 633 nm, from ε∞ in a finite field, with that spectrum's dispersion.", "check_against_measurements": {"summary": "Against measurements on dense films and bulk glasses of oxides and oxynitrides, this method's mean error, and its root-mean-square error in a change, were: density 1% low and 5% (45 cases); Young's modulus 18% low and 21% (29 cases); index 1% high and 3% (34 cases); dielectric constant κ 3% low and 37% (76 cases); Tauc gap 13% low and 23% (31 cases, and 1 with no value). Over amorphous materials of all sorts, they were 1% high and 2% for 50 bond lengths, and 1% high and 13% for 53 coordination numbers. No formation energy or thermal conductivity was compared.", "properties": {"density": {"bar": "met", "least_change_taken_as_resolved": "12%"}, "Young's modulus": {"bar": "missed, with an error in a change of 21% (23% among films), against a bar of 11% and 64% for predicting no change", "least_change_taken_as_resolved": "26%"}, "refractive index": {"bar": "missed, with an error in a change of 4.1% among films, against a bar of 3.5% and 19% for predicting no change", "least_change_taken_as_resolved": "7%"}, "dielectric constant κ": {"bar": "missed, with an error in a change of 37% (45% among films), against a bar of 15% and 90% for predicting no change", "least_change_taken_as_resolved": "45%"}, "Tauc gap": {"bar": "missed, with an error in a change of 23%, against a bar of 9% and 39% for predicting no change", "least_change_taken_as_resolved": "26%"}, "mean bond length": {"bar": "missed, with an error in a change of 2.7% among films, against a bar of 2% and 22% for predicting no change", "least_change_taken_as_resolved": "4%"}, "mean coordination number": {"bar": "missed, with an error in a change of 13% (15% among films), against a bar of 10% and 69% for predicting no change", "least_change_taken_as_resolved": "17%"}}}, "atoms_in_the_cell": {"La": 10, "N": 38, "O": 20, "Si": 31}, "density_g_per_cm3": 3.945, "youngs_modulus_gpa": 124.83, "mean_coordination": 4.61, "mean_bond_length_angstrom": 2.006, "formation_energy_ev_per_atom": -1.89, "static_dielectric_constant": 12.012, "refractive_index": 1.996, "tauc_gap_ev": 4.394, "bulk_modulus_gpa": 99.942, "shear_modulus_gpa": 48.315, "electronic_dielectric_constant": 3.862, "hse06_gap_between_levels_at_gamma_ev": 3.931, "failures": [], "structure_from_the_learned_potential": {"cubic_cell_side_angstrom": 10.941, "positions_angstrom": {"La": [[8.341, 2.409, 7.32], [10.289, 7.602, 2.501], [5.585, 10.134, 3.694], [1.283, 2.136, 0.754], [2.117, 4.737, 7.246], [5.352, 5.371, 9.03], [7.058, 10.658, 9.031], [9.842, 4.435, 3.778], [9.629, 7.745, 9.475], [2.192, 9.471, 5.158]], "N": [[3.08, 3.816, 1.796], [9.332, 6.487, 7.262], [3.47, 6.345, 8.283], [10.4, 3.61, 7.742], [5.337, 6.604, 3.637], [6.247, 5.787, 0.922], [2.76, 5.292, 3.866], [3.383, 6.785, 1.553], [3.568, 1.268, 0.8], [0.715, 5.522, 1.713], [5.552, 10.332, 10.702], [7.439, 5.73, 5.16], [1.533, 2.337, 6.28], [0.691, 0.232, 10.279], [7.871, 4.026, 2.608], [7.49, 8.178, 10.848], [5.262, 8.383, 1.579], [7.011, 4.444, 7.253], [5.713, 3.027, 1.841], [5.406, 9.529, 7.472], [1.426, 2.989, 9.152], [10.208, 3.617, 10.892], [9.515, 0.039, 3.245], [1.055, 3.041, 3.562], [3.664, 0.338, 6.157], [2.86, 9.565, 0.346], [7.044, 8.48, 5.189], [7.417, 1.344, 3.532], [7.9, 7.231, 2.703], [3.852, 0.506, 9.016], [3.415, 9.363, 3.223], [9.015, 1.554, 9.505], [1.116, 7.193, 6.927], [9.795, 2.288, 5.03], [7.194, 10.202, 1.893], [8.304, 0.096, 5.889], [9.22, 6.225, 0.556], [3.928, 2.954, 7.445]], "O": [[0.938, 10.918, 1.805], [6.189, 1.847, 8.492], [6.533, 6.901, 7.465], [0.207, 8.643, 0.486], [0.894, 0.504, 4.446], [10.552, 6.407, 4.732], [8.813, 1.59, 1.179], [0.558, 9.128, 3.563], [2.825, 9.152, 7.629], [4.562, 3.163, 10.185], [3.498, 7.367, 5.707], [6.273, 3.238, 4.777], [7.524, 3.596, 10.788], [0.281, 5.539, 9.8], [9.462, 9.954, 9.172], [9.949, 8.693, 5.783], [7.935, 8.932, 7.459], [4.715, 5.132, 5.767], [3.554, 2.641, 4.605], [10.862, 0.822, 7.788]], "Si": [[4.285, 2.763, 0.919], [2.404, 5.488, 2.072], [8.203, 0.493, 2.212], [6.439, 8.434, 6.885], [2.734, 7.526, 7.354], [6.873, 4.187, 1.254], [10.519, 7.135, 6.21], [4.588, 2.097, 8.762], [3.957, 10.878, 10.719], [0.644, 2.278, 7.769], [10.297, 0.373, 9.304], [0.197, 10.639, 3.198], [1.16, 9.952, 0.374], [6.427, 9.274, 0.717], [7.72, 6.887, 1.014], [2.681, 3.553, 3.563], [3.974, 10.401, 7.609], [6.765, 2.881, 3.246], [8.495, 9.387, 5.965], [10.577, 5.271, 0.421], [7.005, 7.026, 4.106], [0.007, 3.947, 9.319], [8.823, 2.57, 10.816], [6.249, 4.558, 5.701], [3.31, 1.991, 6.157], [0.558, 2.074, 4.861], [5.097, 6.723, 1.907], [4.031, 6.168, 4.677], [8.81, 0.965, 4.553], [3.527, 8.657, 1.698], [7.837, 5.932, 6.85]]}}, "structure_relaxed_by_dft": {"cubic_cell_side_angstrom": 10.941, "positions_angstrom": {"La": [[8.356, 2.418, 7.308], [10.289, 7.59, 2.52], [5.579, 10.152, 3.711], [1.284, 2.155, 0.739], [2.133, 4.751, 7.168], [5.327, 5.353, 9.033], [7.068, 10.665, 9.023], [9.835, 4.436, 3.762], [9.656, 7.755, 9.495], [2.193, 9.456, 5.164]], "N": [[3.082, 3.811, 1.791], [9.325, 6.498, 7.284], [3.447, 6.334, 8.294], [10.421, 3.641, 7.724], [5.333, 6.607, 3.645], [6.241, 5.784, 0.924], [2.765, 5.278, 3.867], [3.372, 6.791, 1.575], [3.572, 1.257, 0.799], [0.706, 5.506, 1.724], [5.545, 10.303, 10.674], [7.438, 5.722, 5.164], [1.541, 2.343, 6.269], [0.685, 0.246, 10.287], [7.86, 4.021, 2.612], [7.505, 8.179, 10.854], [5.254, 8.378, 1.565], [7.013, 4.447, 7.27], [5.71, 3.015, 1.84], [5.415, 9.561, 7.441], [1.44, 2.995, 9.158], [10.207, 3.62, 10.874], [9.519, 0.033, 3.243], [1.056, 3.018, 3.547], [3.644, 0.33, 6.152], [2.849, 9.57, 0.348], [7.054, 8.468, 5.197], [7.428, 1.339, 3.523], [7.898, 7.231, 2.709], [3.848, 0.513, 9.011], [3.438, 9.373, 3.233], [9.008, 1.55, 9.494], [1.101, 7.238, 6.939], [9.795, 2.292, 5.031], [7.185, 10.215, 1.875], [8.31, 0.101, 5.899], [9.211, 6.211, 0.572], [3.938, 2.954, 7.433]], "O": [[0.945, 10.937, 1.808], [6.194, 1.856, 8.506], [6.521, 6.906, 7.472], [0.192, 8.66, 0.51], [0.881, 0.491, 4.463], [10.555, 6.388, 4.756], [8.842, 1.589, 1.177], [0.57, 9.12, 3.546], [2.84, 9.151, 7.652], [4.555, 3.168, 10.186], [3.482, 7.346, 5.72], [6.291, 3.216, 4.796], [7.528, 3.593, 10.792], [0.279, 5.559, 9.813], [9.475, 9.956, 9.157], [9.946, 8.691, 5.772], [7.932, 8.943, 7.467], [4.717, 5.116, 5.763], [3.563, 2.63, 4.594], [10.865, 0.845, 7.788]], "Si": [[4.282, 2.754, 0.919], [2.396, 5.484, 2.074], [8.209, 0.49, 2.204], [6.436, 8.439, 6.885], [2.714, 7.529, 7.379], [6.865, 4.184, 1.254], [10.509, 7.137, 6.227], [4.588, 2.099, 8.76], [3.959, 10.872, 10.708], [0.661, 2.299, 7.763], [10.299, 0.384, 9.298], [0.201, 10.637, 3.198], [1.154, 9.967, 0.383], [6.426, 9.268, 0.711], [7.719, 6.886, 1.019], [2.677, 3.539, 3.554], [3.975, 10.412, 7.606], [6.765, 2.872, 3.248], [8.493, 9.393, 5.966], [10.57, 5.269, 0.428], [7.002, 7.024, 4.111], [0.028, 3.968, 9.304], [8.829, 2.564, 10.808], [6.255, 4.544, 5.715], [3.31, 1.988, 6.151], [0.556, 2.071, 4.858], [5.092, 6.722, 1.916], [4.029, 6.159, 4.679], [8.813, 0.961, 4.556], [3.524, 8.662, 1.692], [7.836, 5.934, 6.857]]}}, "run_times": ["melt and quench on the learned potential PET-MAD-S 1.6 (with VASP's single points, to correct its pressure), 6 runs (99 to 104 atoms): 3,523 to 9,065 s each on 4 vCPUs (AMD EPYC, Intel Xeon).", "r²SCAN+rVV10 relaxation in VASP, 6 runs (99 to 104 atoms): 258 to 1,079 s each on 16 vCPUs (AMD EPYC, Intel Xeon).", "r²SCAN response to a field in VASP, 4 runs (99 to 101 atoms): 1,915 to 2,732 s each on 16 vCPUs (AMD EPYC).", "r²SCAN+rVV10 force constants in VASP, 4 runs (99 to 101 atoms): 719 to 1,034 s each on 16 vCPUs (AMD EPYC).", "r²SCAN+rVV10 elastic constants in VASP, 6 runs (99 to 104 atoms): 800 to 1,366 s each on 16 vCPUs (AMD EPYC, Intel Xeon).", "HSE06 levels in VASP, 4 runs (99 to 101 atoms): 146 to 227 s each on 16 vCPUs (AMD EPYC, Intel Xeon).", "r²SCAN optical spectrum in VASP, 4 runs (99 to 101 atoms): 506 to 1,023 s each on 16 vCPUs (AMD EPYC, Intel Xeon)."]}